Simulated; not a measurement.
{"reaction": "GeH2(AsH3) → GeH2 + AsH3", "what": "Loss of AsH3 from (arsine)dihydridogermanium as a neutral molecule, in the gas", "ligands": {"AsH3": "arsine"}, "about": "Each species is calculated as one uncharged molecule in vacuum, in its lowest form found, whatever its form in a real solid, liquid or vapour. Molecules are chosen to fill series, and some have never been made.", "series": ["Loss of AsH3 from MH2(AsH3) as a neutral molecule, in the gas", "Loss of L from GeH2L as a neutral molecule, in the gas"], "method": {"program": "The DFT code, in Gaussian basis sets, with all electrons and scalar relativity (X2C).", "structures": "Shapes, conformers and spins were searched with the learned potential OrbMol-v2. The lowest few of each spin were then relaxed in PBE0-D3(BJ), which also gave the harmonic vibrations. That used x2c-TZVPPall on C and H, and the energies' basis on other atoms.", "energies": "Single points on those structures, each with a search for lower electronic states, in x2c-TZVPPall (quadruple zeta from K on) with added diffuse functions, and with no counterpoise correction. Open shells are unrestricted, and so is a singlet where that lowers it. Each species has the spin that is lowest in ωB97M-V, which is the main method. ωB97M(2) is a double hybrid.", "CCSD(T)": "On restricted Hartree–Fock orbitals, in x2c-TZVPPall, plus MP2's change on going to x2c-QZVPPall with added diffuse functions. Hf to Hg instead have cc-pwCVTZ-PP and cc-pwCVQZ-PP, with core potentials. The valence is correlated, with any shells just under it, and the rest is frozen. It isn't extrapolated to a complete basis.", "thermal_terms": "An ideal gas at 1 bar, of rigid rotors with PBE0-D3(BJ)'s unscaled harmonic vibrations. The entropy of modes under about 100 cm⁻¹ is damped by Grimme's formula. Only one conformer counts, so entropies and free energies of floppy molecules are rough. All the methods share these terms, and the spin–orbit shift.", "charges_and_bond_orders": "Intrinsic charges and spin populations come from the DFT code's own form of intrinsic atomic orbitals, and bond orders are Wiberg–Mayer indices in similar orbitals.", "spin_orbit_coupling": "Only degenerate radicals' first-order lowering is counted, from their PBE0 orbitals, or for a free atom from the DFT code's built-in PBE atom."}, "check_against_measurements": "This reaction counts as unchecked, as the check had too few cases like it. On 25 measured binding enthalpies of neutral ligands (mostly CO on transition metals, and amines and ethers on group 13), ωB97M-V is off by a mean of 13 kJ/mol (12%), and misses the marks that were set beforehand.", "check_of_the_search": "Of 139 random reactions that were searched again, with 2.5 times the effort and other random starts, 0 of 263 species and 2 of 32 saddles came out over 4 kJ/mol lower. The largest fall in a barrier was 41 kJ/mol (13%). The reaction enthalpies moved by a mean of 0.1 kJ/mol (0.04%). That leaves out 1 whose repeat hadn't ended.", "products_less_reactants": {"enthalpy_at_298_K_kJ_per_mol": {"ωB97M-V": 61.5, "PBE0-D3(BJ)": 81.0, "r²SCAN-D4": 82.2, "ωB97M(2)": 67.9, "CCSD(T)": 63.8}, "agreement": "The 5 values agree on its sign. They span 21 kJ/mol, or 34% of ωB97M-V's.", "its_parts_kJ_per_mol": {"ωB97M-V electronic energy": 71.0, "spin–orbit shift": 0.0, "PBE0-D3(BJ) zero-point energy": -13.1, "heating to 298 K": 3.6}, "PBE0-D3(BJ)_entropy_at_298_K_J_per_mol_K": 128, "ωB97M-V_Gibbs_energy_at_1_bar_kJ_per_mol": {"298 K": 23, "500 K": -3, "700 K": -27}, "D3(BJ)_dispersion's_part_of_PBE0's_value_kJ_per_mol": 6.7}, "the_broken_bond_in_PBE0-D3(BJ)": {"ligand": "AsH3", "distances_Å": {"Ge–As": 2.527}, "bond_order": 0.75, "relaxed_force_constant_N_per_m": 78, "ligand's_intrinsic_charge_e": 0.34, "ligand's_Bader_charge_e": 0.15, "electronic_energy_to_part_the_unrelaxed_fragments_kJ_per_mol": 95, "their_relaxation_afterwards_kJ_per_mol": {"the rest": 0, "the ligand": -5}}, "ceilings_on_the_rate": {"method": "A rough ceiling, as no path was searched: the equilibrium constant, times the rate at which the two products would rejoin if every collision of hard spheres 5 Å across did so, and at most kT/h. A barrier to rejoining, a change of spin or the need to line up makes the real rate lower, perhaps by powers of ten. It's the forward rate alone, in the high-pressure limit, so a small molecule at a reactor's pressure can be far slower, and a surface far faster. The rates aren't checked against measurements, and an error of 10 kJ/mol changes one 8-fold at 300 °C. The methods share their entropies, whose error can be tenfold too, and isn't in the spread.", "200 °C": {"log10_of_the_rate_per_s": {"ωB97M-V": 9.7, "PBE0-D3(BJ)": 7.5, "r²SCAN-D4": 7.4, "ωB97M(2)": 9.0, "CCSD(T)": 9.4}, "spread_across_methods_in_powers_of_ten": 2.3, "in_ωB97M-V": {"set_by": "the products' parting", "ΔH_kJ_per_mol": 60, "log10_of_the_prefactor_of_exp(−ΔH/RT)_per_s": 16.3}}, "300 °C": {"log10_of_the_rate_per_s": {"ωB97M-V": 10.8, "PBE0-D3(BJ)": 9.0, "r²SCAN-D4": 8.9, "ωB97M(2)": 10.2, "CCSD(T)": 10.6}, "spread_across_methods_in_powers_of_ten": 1.9, "in_ωB97M-V": {"set_by": "the products' parting", "ΔH_kJ_per_mol": 59, "log10_of_the_prefactor_of_exp(−ΔH/RT)_per_s": 16.2}}, "400 °C": {"log10_of_the_rate_per_s": {"ωB97M-V": 11.6, "PBE0-D3(BJ)": 10.1, "r²SCAN-D4": 10.0, "ωB97M(2)": 11.1, "CCSD(T)": 11.4}, "spread_across_methods_in_powers_of_ten": 1.6, "in_ωB97M-V": {"set_by": "the products' parting", "ΔH_kJ_per_mol": 57, "log10_of_the_prefactor_of_exp(−ΔH/RT)_per_s": 16.0}}}, "species": [{"species": "GeH2(AsH3)", "name": "(arsine)dihydridogermanium", "formula": "H5AsGe", "spin": "singlet", "starts_relaxed": {"by the learned potential": 40, "by DFT, until clearly higher": 4}, "in_PBE0-D3(BJ)": {"bonds_to_the_centre": [{"ligand": "H", "count": 2, "distances_Å": {"Ge–H": 1.591}, "bond_order": 0.96, "relaxed_force_constant_N_per_m": 202, "ligand's_intrinsic_charge_e": -0.11}, {"ligand": "AsH3", "count": 1, "distances_Å": {"Ge–As": 2.527}, "bond_order": 0.75, "relaxed_force_constant_N_per_m": 78, "ligand's_intrinsic_charge_e": 0.34}], "angles_degrees": {"As–Ge–H": [84], "H–Ge–H": [92]}, "centre's_charge_e": {"intrinsic": -0.13, "Bader": 0.65}, "dipole_moment_D": 3.13, "highest_filled_level_eV": -6.26, "orbital_gap_eV": 5.08, "zero_point_energy_kJ_per_mol": 98.8, "entropy_at_298_K_J_per_mol_K": 315, "strongest_harmonic_infrared_bands_[cm⁻¹,km/mol]": [[633, 100], [911, 146], [1872, 240], [1883, 290], [2238, 129]], "atoms_Å": "Ge 0.000 0.000 0.000; H 0.293 -0.483 1.487; H 0.268 1.520 0.385; As 2.516 -0.093 -0.220; H 3.488 0.466 0.787; H 3.126 0.529 -1.446; H 3.145 -1.452 -0.365"}}, {"species": "GeH2", "name": "germylene", "formula": "H2Ge", "spin": "singlet", "spins_tried": ["singlet", "triplet"], "starts_relaxed": {"by the learned potential": 18, "by DFT, until clearly higher": 6}, "in_PBE0-D3(BJ)": {"bonds_to_the_centre": [{"ligand": "H", "count": 2, "distances_Å": {"Ge–H": 1.589}, "bond_order": 0.99, "relaxed_force_constant_N_per_m": 214, "ligand's_intrinsic_charge_e": -0.1}], "angles_degrees": {"H–Ge–H": [91]}, "centre's_charge_e": {"intrinsic": 0.2, "Bader": 0.81}, "dipole_moment_D": 0.24, "highest_filled_level_eV": -6.96, "orbital_gap_eV": 3.93, "zero_point_energy_kJ_per_mol": 28.4, "entropy_at_298_K_J_per_mol_K": 220, "strongest_harmonic_infrared_bands_[cm⁻¹,km/mol]": [[932, 56], [1906, 318], [1917, 357]], "atoms_Å": "Ge 0.000 0.000 0.000; H 1.074 0.072 -1.170; H 0.936 -0.985 0.825"}}, {"species": "AsH3", "name": "arsine", "formula": "H3As", "smiles": "[AsH3]", "spin": "singlet"}], "run_times": ["search over shapes, conformers and spins, with the learned potential OrbMol-v2, 3 runs (3 to 7 atoms): 16 to 36 s each on 4 vCPUs (AMD EPYC).", "PBE0-D3(BJ) relaxations and vibrations, in the DFT code, 3 runs (3 to 7 atoms): 25 to 245 s each on 4 vCPUs (AMD EPYC).", "single points in four functionals, with PBE0's charges and bond orders, in the DFT code, 3 runs (3 to 7 atoms): 11 to 59 s each on 4 vCPUs (AMD EPYC).", "CCSD(T) in a triple-zeta basis, and MP2 in a quadruple-zeta one, in the DFT code (7 atoms): 24 s on 8 vCPUs (AMD EPYC).", "CCSD(T) in a triple-zeta basis, and MP2 in a quadruple-zeta one, in the DFT code, 2 runs (3 to 4 atoms): 5 s each on 4 vCPUs (AMD EPYC).", "PBE0-D3(BJ) single points of the two unrelaxed fragments, in the DFT code (3 atoms): 8 s on 4 vCPUs (AMD EPYC)."]}